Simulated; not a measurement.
{"formula": "Ca3Mg7Sn4", "space_group": "C2/m", "property": "orbital make-up of the electronic states", "method": {"name": "r²SCAN, with Löwdin's projections of the states", "program": "our DFT code", "known_error": "In our tests on 61 crystals, our DFT code and VASP agreed within 0.05 eV on a centre and 1 point on a share nine times in ten, but another choice of orbitals often changes a share by 10 to 60% of itself, and typically moves a centre by 0.1 eV, or by 0.3 for an early metal's d and 0.7 for a metal's p."}, "notes": ["Our DFT code projects the states on free atoms' orbitals, made orthogonal by Löwdin's method, and our own script averages over energy, so counts and shares are approximate.", "A shell's centre is the mean energy of the middle 80% of its filled states, over all its element's atoms, and its marks are the means around their 10% and 90% points. Its count includes its share of the bonds, so a formally empty shell has one too.", "Energies are from the Fermi level, and states are counted down to −17 eV. A shell may have gaps between its marks, so its centre is a mean and needn't be a level. Weight in a distant band can pull a mark far out, and the centre too.", "Densities of states are of both spins, and are converged to about 5%, except beside narrow peaks and in dips. Those at the Fermi level are averaged over about 0.1 eV, so beside a steep edge they take in its tail.", "The rest of the states lies in shells that aren't named, such as most elements' outer s, or in no orbital, as between the atoms. Most metals' empty p shells aren't projected on, so their neighbours' counts and shares take in part of that weight.", "The empty d shell of Ca is projected on for the shares, and not for the counts.", "The d shell of Ca is wide enough to take in part of the neighbours' states, so its weight at the Fermi level can be too high.", "These states are calculated without spin–orbit coupling, which would split Sn 5p."], "values": {"filled_shells": {"Sn 5s": {"electrons_per_atom": 1.7, "centre_eV": -7.51, "lower_mark_eV": -8.5, "upper_mark_eV": -3.9}, "Sn 5p": {"electrons_per_atom": 4.5, "centre_eV": -2.19, "lower_mark_eV": -4.1, "upper_mark_eV": -0.7}}, "states_at_the_fermi_level_per_eV_per_atom": 0.31, "mean_states_per_eV_per_atom_in_ranges_from_the_fermi_level": {"−1.5 to 0 eV": 0.45, "−0.3 to 0 eV": 0.32, "0 to 0.3 eV": 0.21, "0 to 1.5 eV": 0.32}, "shares_at_the_fermi_level_percent": {"Sn 5p": 39, "Ca 3d": 22, "Sn 5s": 2, "the rest": 36}, "states_at_the_fermi_level_per_eV_per_atom_of_its_element": {"Ca 3d": 0.32, "Sn 5s": 0.027, "Sn 5p": 0.43}}, "structure": {"cell": {"a": 17.497, "b": 4.621, "c": 10.842, "beta": 124.5}, "sites": [["Ca", "2a", 0, 0, 0], ["Ca", "4i", 0.3042, 0, 0.2972], ["Mg", "2c", 0, 0, 0.5], ["Mg", "4i", 0.163, 0, 0.4329], ["Mg", "4i", 0.3195, 0, 0.9801], ["Mg", "4i", 0.4889, 0, 0.6899], ["Sn", "4i", 0.1171, 0, 0.8314], ["Sn", "4i", 0.344, 0, 0.7392]], "relaxed_in": "r²SCAN", "starting_structure": "a calculated one from the Alexandria database"}, "ground_state": {"method": "r²SCAN", "program": "our DFT code", "energy_above_hull_meV_per_atom": 52, "magnetic_order": "none"}, "notes_on_the_results": {"notes": ["Within 1.5 eV of the Fermi level the density of states, per eV and atom and averaged over about 0.1 eV, is highest (0.61) at −1.40 eV. Within 1.5 eV of the Fermi level it is lowest (0.17) at +0.25 eV."]}, "run_times": {"this_property": ["Our DFT code, r²SCAN single point with density of states, 2 runs (14 atoms, 9×9×9 k-mesh, 16×16×16 k-mesh for the density of states): 5.4 to 7.1 min each on 16 vCPUs (Intel Xeon).", "Of these, the runs added for the analysis of the shells (methods run: r²SCAN) used 1.9 vCPU-hours.", "Of these, the runs added for the analysis of the Fermi level (methods run: r²SCAN) used 86 vCPU-minutes.", "A calculation may also rest on runs that weren't added for it."]}}